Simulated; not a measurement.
{"formula": "CaIrIn4", "space_group": "Pmma", "property": "Seebeck coefficient against doping and temperature", "of": {"carriers": "holes"}, "method": {"name": "Boltzmann equation at a constant relaxation time, on HSE06's bands with spin–orbit coupling, as our own script fitted them to its levels and r²SCAN's", "program": "The DFT code and BoltzTraP2 26.3.1", "known_error": "In our tests on five undoped semimetals at 300 K, it had the wrong sign in two, and missed the measured coefficients by 8 to 79 μV/K, while it gave another, Fe₂VAl, a false gap of about 1 eV. In later tests with the DFT code on ScAs and WSi₂, whose bands overlap by over 1 eV, it had the right signs, and missed their small coefficients by up to 7 μV/K. Our only test on a doped crystal whose bands overlap by over 0.1 eV in r²SCAN was Cu₃SbSe₄, which is really a semiconductor, and there it missed measured coefficients by up to 370 μV/K. Our checks add no k-points between the lines that a note describes, so a value can occasionally be off by several times what they show, above all where many bands cross near an edge, as in a supercell."}, "notes": ["Each mass is that of one parabolic band with as many holes and the same conductivity or Seebeck coefficient. Those are of the holes alone, and count the undoped crystal's own among them. The Seebeck mass is null where no such band was found.", "The values without an axis are for grains of all orientations side by side.", "While one sign of carrier conducts, the coefficient depends on how the relaxation time changes with energy, and not on its length. The second set of values has scattering in proportion to the density of states, which in doped crystals missed measurements by more, nearly always falling short, and sometimes had the wrong sign. Among undoped semimetals it had the measured sign in CoSi, NbP, NbAs, TaAs and ScAs, but on r²SCAN's bands not in Fe₂VAl.", "The highest power factor is sought among the dopings of 10¹⁷ to 10²¹ per cm³ that give the coefficient the carriers' own sign, and leave the Fermi level within 0.5 eV of the overlap.", "Doping only moves the Fermi level in the static crystal's bands, which is crude at 10²¹ per cm³. Phonon drag and polarons are left out, and whether the crystal can be so doped or so heated isn't calculated."], "caution": "Some of these results are doubtful; see the notes after them.", "values": {"net_doping_per_cm3": [1e+18, 1e+19, 1e+20, 1e+21], "seebeck_coefficient_microvolt_per_K": {"300 K": [2, 2, 1, -1], "600 K": [3, 3, 2, -1], "900 K": [4, 4, 3, 0]}, "seebeck_coefficient_with_scattering_by_density_of_states_microvolt_per_K": {"300 K": [-8, -8, -8, -14], "600 K": [-16, -16, -17, -25], "900 K": [-22, -22, -23, -32]}, "seebeck_coefficient_by_axis_microvolt_per_K": {"a": {"300 K": [2, 2, 2, 3], "600 K": [3, 4, 4, 7], "900 K": [6, 6, 6, 11]}, "b": {"300 K": [2, 2, 2, 0], "600 K": [4, 4, 4, 0], "900 K": [6, 6, 6, 1]}, "c": {"300 K": [0, 0, 0, -4], "600 K": [-1, -1, -2, -8], "900 K": [-2, -2, -3, -11]}}, "conductivity_over_relaxation_time_1e18_per_ohm_m_s": {"300 K": [260, 260, 260, 260], "600 K": [260, 260, 260, 260], "900 K": [260, 260, 260, 260]}, "conductivity_over_relaxation_time_by_axis_1e18_per_ohm_m_s": {"a": {"300 K": [160, 160, 160, 170], "600 K": [160, 160, 160, 170], "900 K": [170, 170, 170, 170]}, "b": {"300 K": [410, 410, 410, 420], "600 K": [410, 410, 410, 410], "900 K": [400, 400, 400, 410]}, "c": {"300 K": [210, 210, 210, 210], "600 K": [210, 210, 210, 200], "900 K": [210, 210, 210, 200]}}, "undoped_seebeck_coefficient_microvolt_per_K": {"300 K": 2, "600 K": 3, "900 K": 4}, "undoped_seebeck_coefficient_with_scattering_by_density_of_states_microvolt_per_K": {"300 K": -8, "600 K": -16, "900 K": -22}, "undoped_seebeck_coefficient_by_axis_microvolt_per_K": {"a": {"300 K": 2, "600 K": 3, "900 K": 6}, "b": {"300 K": 2, "600 K": 4, "900 K": 6}, "c": {"300 K": 0, "600 K": -1, "900 K": -2}}, "undoped_conductivity_over_relaxation_time_1e18_per_ohm_m_s": {"300 K": 260, "600 K": 260, "900 K": 260}, "undoped_conductivity_over_relaxation_time_by_axis_1e18_per_ohm_m_s": {"a": {"300 K": 160, "600 K": 160, "900 K": 170}, "b": {"300 K": 410, "600 K": 410, "900 K": 400}, "c": {"300 K": 210, "600 K": 210, "900 K": 210}}, "undoped_carriers_of_each_sign_per_cm3": {"300 K": 3.4e+21, "600 K": 3.4e+21, "900 K": 3.4e+21}, "fermi_level_below_the_valence_band_top_eV": {"300 K": [1.75, 1.75, 1.76, 1.86], "600 K": [1.75, 1.75, 1.76, 1.86], "900 K": [1.74, 1.74, 1.75, 1.85]}, "conductivity_mass_in_electron_masses": {"300 K": [0.64, 0.64, 0.65, 0.74], "600 K": [0.65, 0.65, 0.66, 0.74], "900 K": [0.66, 0.66, 0.66, 0.75]}, "seebeck_mass_in_electron_masses": {"300 K": [null, null, null, null], "600 K": [0.19, 0.19, 0.19, null], "900 K": [0.21, 0.21, 0.21, null]}, "highest_power_factor_over_relaxation_time_1e10_W_per_m_K2_s": {"300 K": null, "600 K": null, "900 K": null}, "doping_at_that_power_factor_per_cm3": {"300 K": null, "600 K": null, "900 K": null}, "seebeck_coefficient_at_that_power_factor_microvolt_per_K": {"300 K": null, "600 K": null, "900 K": null}, "overlap_of_these_bands_eV": 2.91}, "structure": {"cell": {"a": 8.7, "b": 4.267, "c": 7.494}, "sites": [["Ca", "2e", 0.25, 0, 0.4017], ["Ir", "2e", 0.25, 0, 0.8057], ["In", "2a", 0, 0, 0], ["In", "2f", 0.25, 0.5, 0.0668], ["In", "4j", 0.0652, 0.5, 0.6854]], "relaxed_in": "r²SCAN", "starting_structure": "a calculated one from the Materials Project"}, "ground_state": {"method": "r²SCAN", "program": "dft", "energy_above_hull_meV_per_atom": 0, "magnetic_order": "none"}, "notes_on_the_results": {"notes": ["The bands are r²SCAN's, corrected by a fit to HSE06's own levels at 51 k-points. Near the edges the fit misses a point that is left out of it by about 11 meV, on average.", "The bands have an overlap of 2.91 eV, against an overlap of 2.63 eV in r²SCAN with spin–orbit coupling. A narrow gap or an overlap can change much with the method, and these results with it. HSE06 was made self-consistent on a thin k-mesh, which can widen a narrow gap by about 0.05 eV.", "Within 0.3 eV of their top, the valence bands have maxima at Γ (one valley).", "The sums count the calculated bands' states within 1.2 eV of the band edges, with BoltzTraP2's limit on the Fermi function's argument (fd._FD_XMAX) set to 60. For the second set, our script finds the mean squared velocity at each energy in bins of 0.005 meV, on up to eight randomly shifted k-meshes.", "BoltzTraP2 interpolated the bands from 2,887 k-points that symmetry leaves distinct, and misses further points in and around the overlap by about 1 meV. The crystal's lattice planes lie up to 8.7 Å apart, so each k-point near a band edge was put on a line of 12 across the zone, at right angles to those planes. As a check, the sums were repeated with lines of half as many, and with a Fourier series that is smoother from one line to the next, and on a coarser mesh of the interpolated bands, each time with other random shifts. That changes the given tables of Seebeck coefficients and conductivities by 3% or less, with a coefficient's size taken as at least 86 μV/K and at most 500. Any that it changes by over 5%, or doesn't give, is null, as is an axis's coefficient wherever its conductivity is. So is any mass or power factor that rests on one, or itself changes by over 10%, or whose best doping isn't settled.", "If the real crystal has a gap, even HSE06 may leave it too narrow or closed, since the structure was relaxed without one, which can move the bonds that set it.", "The undoped crystal's own electrons and holes change the coefficient by 10 μV/K or more up to 10²¹ per cm³ at 300 K, up to 10²¹ at 600 K and up to 10²¹ at 900 K, and the second set's often at heavier doping and lower temperature too. Those values, of which some even have their sign reversed, hang on the overlap, and on giving electrons and holes the same relaxation time.", "The undoped values hang on the overlap, and the coefficient above all on the assumption that electrons and holes have the same relaxation time. At 300, 600 and 900 K the two sets disagree even in its sign, so the bands alone don't settle it."]}, "run_times": {"this_property": ["r²SCAN+SOC single point with band energies, 38 runs (12 atoms, 200 k-points): from 29 s (bands at 9 k-points) to 4.3 min (bands at 87 k-points) on 16 vCPUs, summing to 74 min.", "Gaussian-process model of a hybrid's correction to the bands, 4 runs: 1 s each on 4 vCPUs (Intel Xeon), summing to 4 s.", "HSE06+SOC single point with band energies, 4 runs (12 atoms, 16 k-points, light settings): from 9.6 min (bands at 9 k-points) to 17 min (bands at 12 k-points) on 16 vCPUs (AMD EPYC), summing to 56 min.", "BoltzTraP2, band interpolation and Boltzmann transport, 4 runs (12 atoms, 20 bands): from 88 s to 2.9 min (both of those: 2,887 irreducible k-points) on 4 vCPUs (AMD EPYC), summing to 8.7 min.", "BoltzTraP2, band interpolation and search for valleys (12 atoms, 20 bands, 725 irreducible k-points): 17 s on 4 vCPUs (AMD EPYC).", "Together these used 35 vCPU-hours."]}}